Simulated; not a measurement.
{"formula": "Ca2NiO3Br", "space_group": "P4/nmm", "property": "optical response and colour of a metal", "method": {"name": "r²SCAN+U+rVV10 (U = 2.4 eV on Ni)", "program": "dft", "known_error": "In our tests on 21 metals, its reflectance near 633 nm missed the measured one by 4 percentage points in the median, but by 19 to 28 in copper, TiN and AuAl₂, and in an earlier test by 38 in VN."}, "notes": ["The spectrum is that of independent particles, without local fields or spin–orbit coupling. The free electrons' damping isn't calculated, but taken as 0.1 eV. The transitions between bands are smeared by 0.1 eV, and their lifetimes, which would smooth peaks and dips, are left out.", "A reflectance is a flat surface's at normal incidence, and the colour is that of its mirror reflection in daylight. They and ε are means over polarisations. The film is free-standing and has that mean ε, and the sunlight is AM1.5G. The sphere is far smaller than the wavelength, and a value for a range is a mean over photon energy. The dip is the lowest clear local minimum from 390 to 750 nm, and its place is only rough.", "These are the figures of the magnetic order that is given, and can change much with that order. The plasma energy and colour can be far off if the moments are false. Local fields would change ε most for light polarised perpendicular to its layers.", "The remaining notes are on the crystal's structure and ground state.", "r²SCAN+U+rVV10 can choose the wrong magnetic order, or give one to a crystal that really has none."], "caution": "Some of these results are doubtful; see the notes after them.", "structure": {"origin_choice": 2, "cell": {"a": 3.731, "c": 14.834}, "sites": [["Ca", "2c", 0.25, 0.25, 0.0857], ["Ca", "2c", 0.25, 0.25, 0.3099], ["Ni", "2c", 0.25, 0.25, 0.8072], ["O", "2c", 0.25, 0.25, 0.9354], ["O", "4f", 0.75, 0.25, 0.2106], ["Br", "2c", 0.25, 0.25, 0.5953]], "relaxed_in": "r²SCAN+U+rVV10 (U = 2.4 eV on Ni)", "starting_structure": "a calculated one, made by putting other elements into a structure from the Materials Project or the Crystallography Open Database and relaxing it with the learned potential PET-OMat"}, "values": {"unscreened_plasma_energy_of_free_electrons_eV": null, "polarisation_of_plasmon_and_onset": "none, as they are those of the mean ε", "lowest_plasmon_eV": null, "interband_onset_eV": null, "reflectance_percent": {"450 nm": 15, "550 nm": 11, "633 nm": 10, "650 nm": 10}, "permittivity_at_633_nm": {"ε1": 3.2, "ε2": 1.3}, "dip_in_reflectance": {"wavelength_nm": 690, "reflectance_percent": 9}, "interband_ε2": {"0.5 eV": 9.4, "0.75 eV": 12, "1 eV": 4.5, "1.25 eV": 1.9, "1.5 eV": 1.8, "2 eV": 1.2, "3 eV": 2.6, "5 eV": 0.93}, "colour_CIELAB": {"L*": 40, "a*": 2, "b*": -10, "C*": 10}, "sunlight_absorbed_by_an_opaque_piece_percent": 81, "daylight_through_a_10_nm_film_percent": 86, "width_of_hyperbolic_range_eV": 0.0, "absorption_of_a_small_sphere_in_water_um2_per_um3": {"400 to 700 nm": 6.9, "700 to 1350 nm": 12}, "mean_interband_ε2_from_800_to_2500_nm": 5.9}, "ground_state": {"method": "r²SCAN+U+rVV10", "program": "dft", "energy_above_hull_meV_per_atom": 41, "magnetic_order": "ferromagnetic", "kind_of_order_is_decided_in_this_method": false}, "notes_on_the_results": {"notes": ["In this method it is a semimetal, whose few free carriers depend on how the Fermi level is smeared. Their plasma energy comes out about 1.2 eV (1.5 across c and 0.3 along c), which is too rough to count as a value, and the plasmon gets none either.", "Up to 8 eV, the mean ε₂ of the transitions between bands has local peaks of 12 at 0.7 eV, 2.6 at 3.0 eV and 2.1 at 5.4 eV. It is already over 1 at 0.3 eV, the lowest energy that is looked at, so no onset is given. But it falls under 1 higher up. Counting only energies below 5 eV, it stays there longest from 4.68 eV, and that stretch ends at 5.03 eV.", "At 633 nm, depending on the polarisation, it reflects 9% across c and 13% along c, a contrast of 4 points.", "Between 0.5 and 5 eV, a small sphere of it in water absorbs with its most prominent peak at 1.13 eV, where its cross-section for each volume is 23 μm² per μm³ and ε is −2.3 + 3.2i for the polarisation that absorbs most. The sphere's plasmon needs ε₁ near −3.5 and a small ε₂.", "From 0.82 eV to 1.27 eV, ε₁ is negative for one polarisation and positive for another, and that is the widest of several such stretches. But to count as hyperbolic it has to be larger in size than ε₂ in both, and no such range is 0.05 eV wide. Within that stretch it comes nearest at 1.04 eV, where ε is −4.5 + 4.9i across c and 3.2 + 1.0i along c.", "The remaining notes are on the crystal's structure and ground state.", "The magnetic order is undecided, since the lowest states are too close to rank with confidence.", "The Ni ions lie on a symmetry axis and, by a rough count from the net moment, may have their d level partly filled, and no run started from a Jahn–Teller distortion that alternates from ion to ion. So r²SCAN+U+rVV10 could have missed a gap that needs such a distortion, or an order of the orbitals or charges.", "The crystal comes out as a metal with its U, which suits insulators: a U favours moments, and an order of charges or orbitals that would open a gap can be missed."]}, "run_times": {"this_property": ["r²SCAN+U+rVV10 single point with independent-particle optics (14 atoms, 484 k-points, 242-point k-mesh for the optics, 160 bands, k·p interpolation between the k-points, spin-polarised): 43 s on 16 vCPUs (AMD EPYC)."]}}